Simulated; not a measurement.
{"formula": "ZrCoSb", "space_group": "F-43m", "property": "relaxed structure and ground state", "method": {"name": "rVV10", "program": "VASP 6.6.1", "in_general": "The crystal is relaxed with density functional theory in VASP, a plane-wave PAW code, using rVV10, a nonlocal van der Waals functional, with spin. DFT starts from a learned potential's guess (PET-MAD or PET-OMat) where that lies near the starting structure, and from the starting structure too where the guess goes far. A few collinear magnetic orders are tried wherever a moment survives, and the relaxation keeps the starting symmetry unless such an order lowers it. All this is at 0 K, for perfectly ordered crystals, without zero-point energy, spin–orbit coupling or a Hubbard U. VASP gives the energies, forces and stresses, and our own optimiser moves the atoms and the cell, with the stress corrected for the finite cutoff."}, "values": {"volume_Å3_per_atom": 19.35, "density_g_per_cm3": 7.78, "formation_energy_eV_per_atom": -0.666, "band_gap_eV": 1.06, "least_direct_gap_eV": 1.72, "magnetic_order": "none"}, "structure": {"cell": {"a": 6.147}, "sites": [["Zr", "4a", 0, 0, 0], ["Co", "4c", 0.25, 0.25, 0.25], ["Sb", "4b", 0.5, 0.5, 0.5]], "relaxed_in": "rVV10", "starting_structure": "a calculated one from the Open Quantum Materials Database", "before_relaxation": {"space_group": "F-43m", "cell": {"a": 6.069}, "sites": [["Zr", "4a", 0, 0, 0], ["Co", "4c", 0.25, 0.25, 0.25], ["Sb", "4b", 0.5, 0.5, 0.5]]}}, "notes_on_the_results": {"notes": ["Relaxed ZrCoSb: space group F-43m, 3 atoms in the primitive cell, 19.35 Å³ per atom, 7.78 g/cm³", "Neighbours: Zr has 4 Co at 2.66 Å and 6 Sb at 3.07 Å. Co has 4 Zr at 2.66 Å and 4 Sb at 2.66 Å. Sb has 4 Co at 2.66 Å and 6 Zr at 3.07 Å.", "Formation energy: −0.666 eV per atom, from hcp Zr (space group P6_3/mmc), ferromagnetic hcp Co (space group P6_3/mmc) and rhombohedral Sb (space group R-3m).", "Magnetism: no moments survive from a start with parallel spins.", "Band gap (rVV10): 1.06 eV, indirect, from L to X. The least direct gap is 1.72 eV, at a point near k = (0.99, 0.12, 0). Here k is in the reciprocal axes of the conventional cell."]}, "run_times": {"this_calculation": ["The learned potential PET-OMat, first guess at the structure, which DFT may not use (3 atoms): 7 s on 4 vCPUs (Intel Xeon).", "VASP, rVV10 single point, 2 runs (3 atoms): 18 s (7×7×7 k-mesh) and 22 s (5×5×5 k-mesh, spin-polarised, light settings) on 16 vCPUs.", "The learned potential PET-OMat, finite-difference Hessian to precondition DFT's relaxation (3 atoms): 8 s on 4 vCPUs (Intel Xeon).", "VASP, rVV10 relaxation (3 atoms, 5×5×5 k-mesh, 3 steps): 58 s on 16 vCPUs (AMD EPYC).", "VASP, rVV10 single point with band energies (3 atoms, 6×6×6 k-mesh, bands at 108 k-points): 57 s on 16 vCPUs (AMD EPYC).", "Together these used 42 vCPU-minutes."]}}